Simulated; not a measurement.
{"material": "amorphous SiO₂/largely crystalline HfO₂ with an oxide layer of 75% Al and 25% V", "family": "dipole layers between amorphous silica and largely crystalline hafnia", "design": {"dopant": "V", "codopant": "Al", "share": 75}, "added_cations_1e14_per_cm2": {"Al": 5.44, "V": 1.81}, "method": "Learned potentials made this structure. NEP89 quenched the two films, and PET-MAD relaxed them, and then, with every mass set to 25 u, melted the middle of the stack at 5000 K, held it at 3200 K for 4.5 ps, cooled it to 1400 K in 9 ps and then to 100 K, and relaxed it. r²SCAN at 500 eV (PAW, Γ point, dipole correction) then relaxed it for up to 12 steps, towards 0.12 eV/Å. Atoms tagged 0 stayed where the potentials put them, and those tagged 2 moved as one body. The undoped stacks' and crystalline oxides' values were calculated beforehand in the DFT code, with the same PAW files. A threshold shift is the vacuum step of a blank, which is the same stack with a layer of HfO₂, less this stack's.", "check_against_measurements": "This method missed its check: for six elements, differences between mean shifts were 0.32 V off, where 0.25 was allowed and predicting no change gives 0.44. That supports a large change's direction, and not its size. The other quantities are unchecked. Measured with Al alone, in other stacks: +40 mV for each 10¹⁴/cm² (Suarez-Segovia et al., IEEE Electron Device Letters), and +0.12 V for 0.56 nm of its oxide (Zheng et al., IEEE Transactions on Electron Devices, 2022). No measured shift was compared for V.", "limits": "There is no silicon channel, gate metal or fixed charge, and the layer was put at the interface by hand. The potentials have no explicit long-range electrostatics. PET-MAD's energies favour large dipoles more than r²SCAN's do, so it probably exaggerates differences between layers. The slab's free faces can set its gap. The melt's height is fixed by an assumed volume for each oxide, which the added thickness mostly repeats.", "note": "This is one small glass. Its step scatters from glass to glass by 0.6 to 1.2 V, depending on the layer, so only the mean of many is a prediction. A state's shares are as the DFT code divides it among the atoms, and another division would give other shares.", "zero_of_the_shifts": "The blank only adds HfO₂ to HfO₂, which should shift nothing, yet its vacuum step lies 0.26 ± 0.05 V from that of the stack with no layer, for an unknown cause. So the zero of these shifts is unsure by about that much, and those from the blank were mostly more negative than the measured ones.", "threshold_shift_of_all_cells_V": {"mean": 0.284, "standard_error": 0.077, "cells": 127, "mean_from_the_stack_with_no_layer": 0.555}, "r2SCAN": {"vacuum_step_hafnia_less_silica_eV": -2.711, "slab_gap_eV": 2.01, "highest_filled_state_shares": {"O": 0.96, "Si": 0.03, "Hf": 0.0, "Al": 0.01, "V": 0.0}, "lowest_empty_state_shares": {"O": 0.22, "Si": 0.0, "Hf": 0.04, "Al": 0.0, "V": 0.74}, "threshold_shift_V": 1.092, "largest_force_left_eV_per_angstrom": 0.115, "dopants": {"Al": {"effective_coordination_number": 3.93, "oxygen_bond_angstrom": 1.784, "share_of_its_oxygens_on_Si": 0.45, "share_of_its_oxygens_on_Hf": 0.45}, "V": {"effective_coordination_number": 3.79, "oxygen_bond_angstrom": 1.721, "share_of_its_oxygens_on_Si": 0.11, "share_of_its_oxygens_on_Hf": 0.44}}, "Si_O_Si_bridges": 42, "oxygens_on_one_Si": 12, "O_O_bonds": 0}, "structure_from_the_learned_potentials": {"cell_angstrom": [10.5, 10.5, 29.0], "elements": "O O O O O O Si Si O Si Si O Si Si O O O Si O O O O O Si O Si O O O O O O Si O O Si Si Si O Si O O O O Si O O O Si O O Si Si Si O Si O O O Si O Si O O O Si O O O Si O O O Hf O Hf O O Hf O O O O O Hf Hf O O O O O O Hf O Hf O O O O Hf O O O O O O Hf Hf Hf Hf O O Hf O O O Hf Hf O O O Hf O O O Hf Hf Hf O Hf O O O Hf Hf O O Hf O O O O O Hf O Al O Al O Al O O O V Al O O O O O O Al O V Al O", "tags": "0100101101011100000011111000011001011101100101010000111000100011111111112112211222121222121121121111222111121211222221222121222221211211121121111111111111111111111111", "positions_angstrom": [[6.141, 8.973, 7.39], [8.839, 5.782, 15.753], [9.391, 1.949, 9.15], [10.166, 5.298, 6.344], [0.903, 7.655, 9.926], [6.963, 2.756, 8.503], [8.346, 3.196, 9.252], [6.631, 8.941, 15.347], [1.742, 6.793, 5.572], [4.82, 8.688, 10.414], [8.683, 5.002, 6.95], [8.526, 5.286, 12.622], [9.047, 4.264, 15.355], [4.635, 0.684, 11.761], [5.403, 3.307, 6.545], [3.148, 7.397, 7.749], [1.824, 9.548, 8.073], [3.17, 6.574, 6.344], [3.683, 3.306, 8.523], [4.172, 9.455, 9.14], [6.197, 0.788, 11.257], [8.664, 0.142, 11.114], [9.081, 6.585, 10.537], [3.515, 3.186, 10.12], [4.403, 7.128, 10.332], [0.199, 6.823, 6.095], [8.494, 9.266, 6.666], [4.538, 7.1, 5.616], [6.724, 8.22, 5.095], [3.94, 1.755, 10.736], [10.304, 3.421, 11.77], [7.877, 6.436, 6.729], [0.592, 8.653, 8.66], [1.942, 3.331, 10.394], [10.077, 9.801, 9.144], [9.841, 0.63, 10.076], [10.49, 7.149, 11.177], [7.21, 10.295, 10.479], [7.638, 0.006, 8.905], [8.022, 5.438, 11.088], [3.442, 5.173, 16.781], [3.407, 5.007, 6.596], [8.854, 4.558, 8.524], [0.523, 5.929, 12.145], [5.357, 8.448, 6.034], [6.453, 8.848, 10.489], [4.016, 9.436, 6.376], [2.028, 2.545, 12.898], [8.147, 7.855, 5.884], [7.968, 3.675, 6.265], [6.979, 1.038, 6.557], [7.304, 10.127, 7.378], [1.144, 2.537, 11.566], [5.147, 5.706, 10.041], [4.277, 1.014, 13.273], [4.506, 4.257, 7.512], [0.11, 7.644, 7.497], [5.345, 5.358, 8.425], [10.473, 8.137, 14.846], [3.329, 9.028, 7.824], [9.567, 7.525, 5.116], [6.842, 2.643, 6.893], [7.978, 3.849, 10.667], [6.225, 7.96, 16.665], [4.208, 9.603, 11.602], [5.972, 3.984, 15.194], [4.356, 4.462, 10.719], [10.477, 8.489, 12.138], [6.552, 5.961, 10.78], [10.061, 4.71, 12.701], [7.855, 8.279, 14.611], [0.628, 1.088, 10.966], [10.311, 3.582, 23.903], [3.214, 9.222, 17.931], [10.382, 5.187, 20.238], [10.309, 10.272, 22.378], [5.059, 9.154, 22.09], [4.589, 2.899, 18.841], [5.188, 6.492, 19.79], [5.059, 6.432, 21.891], [5.06, 3.902, 22.081], [6.807, 3.583, 23.9], [4.986, 0.01, 18.14], [8.559, 9.157, 22.085], [5.112, 1.225, 19.788], [6.809, 5.021, 22.371], [10.312, 6.388, 23.843], [10.307, 1.139, 23.854], [6.734, 10.428, 20.189], [1.558, 9.152, 22.086], [10.141, 2.455, 19.628], [1.867, 2.886, 18.37], [1.558, 7.68, 23.475], [3.273, 0.458, 20.233], [3.534, 3.236, 17.1], [8.56, 3.907, 22.089], [10.367, 10.483, 20.168], [3.342, 5.635, 20.169], [5.837, 5.582, 15.233], [6.616, 9.178, 18.301], [5.067, 1.181, 21.894], [8.559, 6.435, 21.888], [3.306, 8.828, 23.905], [2.262, 8.352, 19.492], [5.66, 5.602, 18.06], [1.62, 0.082, 18.136], [6.706, 3.772, 18.475], [1.559, 2.433, 23.479], [8.598, 6.381, 19.741], [5.058, 7.681, 23.478], [7.931, 2.079, 17.854], [8.529, 10.215, 18.416], [10.311, 5.019, 22.372], [3.31, 6.386, 23.847], [1.564, 6.43, 21.889], [10.307, 8.83, 23.902], [3.309, 10.266, 22.377], [10.405, 9.149, 18.283], [6.808, 6.389, 23.846], [6.81, 8.83, 23.903], [8.56, 1.187, 21.894], [1.435, 1.3, 19.712], [1.561, 3.9, 22.085], [10.174, 7.696, 19.698], [3.31, 3.58, 23.902], [3.31, 5.018, 22.372], [8.558, 7.685, 23.473], [5.061, 2.435, 23.476], [3.312, 1.138, 23.846], [8.464, 1.264, 19.769], [1.555, 1.18, 21.896], [7.097, 7.695, 19.598], [6.78, 5.193, 20.281], [6.809, 10.273, 22.378], [10.456, 3.966, 18.315], [1.394, 8.055, 17.179], [2.864, 10.003, 16.002], [8.56, 2.434, 23.48], [4.762, 8.151, 18.814], [9.056, 8.033, 17.314], [6.814, 1.14, 23.854], [0.924, 0.05, 14.154], [6.834, 2.498, 20.062], [1.516, 6.598, 19.836], [2.542, 2.077, 15.669], [9.016, 7.471, 15.635], [9.833, 3.443, 16.54], [3.629, 8.876, 14.883], [7.57, 3.576, 14.98], [5.131, 6.434, 16.548], [1.192, 5.608, 18.022], [10.217, 0.385, 16.532], [4.653, 3.39, 14.464], [2.062, 6.461, 16.6], [8.52, 0.72, 16.842], [7.143, 10.254, 16.25], [2.43, 8.355, 13.724], [5.286, 9.127, 14.525], [8.518, 4.818, 18.44], [1.371, 5.992, 15.288], [3.693, 7.58, 16.274], [3.353, 2.292, 13.987], [10.173, 4.161, 14.193], [0.81, 8.926, 13.647], [1.407, 0.591, 15.834], [5.659, 3.33, 16.706]]}, "structure_after_r2SCAN": {"cell_angstrom": [10.5, 10.5, 29.0], "elements": "O O O O O O Si Si O Si Si O Si Si O O O Si O O O O O Si O Si O O O O O O Si O O Si Si Si O Si O O O O Si O O O Si O O Si Si Si O Si O O O Si O Si O O O Si O O O Si O O O Hf O Hf O O Hf O O O O O Hf Hf O O O O O O Hf O Hf O O O O Hf O O O O O O Hf Hf Hf Hf O O Hf O O O Hf Hf O O O Hf O O O Hf Hf Hf O Hf O O O Hf Hf O O Hf O O O O O Hf O Al O Al O Al O O O V Al O O O O O O Al O V Al O", "tags": "0100101101011100000011111000011001011101100101010000111000100011111111112112211222121222121121121111222111121211222221222121222221211211121121111111111111111111111111", "positions_angstrom": [[6.141, 8.973, 7.39], [8.692, 5.782, 15.89], [9.391, 1.949, 9.15], [10.166, 5.298, 6.344], [0.895, 7.646, 9.938], [6.963, 2.756, 8.503], [8.346, 3.195, 9.246], [6.482, 8.929, 15.571], [1.742, 6.793, 5.572], [4.822, 8.711, 10.424], [8.683, 5.002, 6.95], [8.475, 5.273, 12.643], [8.933, 4.276, 15.466], [4.655, 0.721, 11.766], [5.403, 3.307, 6.545], [3.148, 7.397, 7.749], [1.824, 9.548, 8.073], [3.17, 6.574, 6.344], [3.683, 3.306, 8.523], [4.172, 9.455, 9.14], [6.213, 0.808, 11.254], [8.672, 0.14, 11.115], [9.085, 6.559, 10.557], [3.504, 3.205, 10.126], [4.412, 7.146, 10.348], [0.199, 6.823, 6.095], [8.494, 9.266, 6.666], [4.538, 7.1, 5.616], [6.724, 8.22, 5.095], [3.945, 1.779, 10.743], [10.299, 3.403, 11.885], [7.877, 6.436, 6.729], [0.592, 8.653, 8.66], [1.939, 3.348, 10.468], [10.077, 9.801, 9.144], [9.844, 0.632, 10.073], [10.49, 7.12, 11.189], [7.216, 10.304, 10.478], [7.638, 0.006, 8.905], [8.015, 5.416, 11.091], [3.285, 5.048, 17.026], [3.407, 5.007, 6.596], [8.854, 4.558, 8.524], [0.481, 5.92, 12.211], [5.357, 8.448, 6.034], [6.455, 8.86, 10.505], [4.016, 9.436, 6.376], [1.997, 2.463, 12.967], [8.147, 7.855, 5.884], [7.968, 3.675, 6.265], [6.979, 1.038, 6.557], [7.304, 10.127, 7.378], [1.133, 2.525, 11.618], [5.142, 5.721, 10.036], [4.348, 1.09, 13.286], [4.506, 4.257, 7.512], [0.11, 7.644, 7.497], [5.345, 5.358, 8.425], [10.35, 8.018, 14.856], [3.329, 9.028, 7.824], [9.567, 7.525, 5.116], [6.842, 2.643, 6.893], [7.996, 3.829, 10.675], [6.102, 7.914, 16.879], [4.216, 9.64, 11.613], [5.867, 3.942, 15.397], [4.339, 4.485, 10.718], [10.479, 8.464, 12.162], [6.554, 5.944, 10.772], [10.007, 4.706, 12.777], [7.681, 8.293, 14.772], [0.623, 1.098, 10.97], [10.168, 3.527, 24.156], [3.061, 9.13, 18.172], [10.24, 5.085, 20.493], [10.166, 10.217, 22.631], [4.917, 9.099, 22.343], [4.466, 2.785, 19.002], [5.048, 6.412, 20.02], [4.916, 6.377, 22.144], [4.917, 3.847, 22.334], [6.664, 3.528, 24.153], [4.837, -0.065, 18.374], [8.416, 9.102, 22.338], [4.967, 1.148, 20.016], [6.666, 4.966, 22.624], [10.169, 6.333, 24.096], [10.164, 1.084, 24.108], [6.602, 10.35, 20.423], [1.415, 9.097, 22.339], [10.014, 2.38, 19.831], [1.736, 2.762, 18.514], [1.416, 7.625, 23.728], [3.135, 0.39, 20.494], [3.436, 3.112, 17.22], [8.417, 3.852, 22.342], [10.214, 10.424, 20.446], [3.208, 5.531, 20.43], [5.691, 5.531, 15.456], [6.494, 9.117, 18.527], [4.924, 1.126, 22.147], [8.416, 6.38, 22.141], [3.163, 8.773, 24.158], [2.141, 8.187, 19.705], [5.526, 5.534, 18.293], [1.472, -0.068, 18.45], [6.585, 3.677, 18.689], [1.416, 2.378, 23.732], [8.457, 6.246, 20.015], [4.916, 7.626, 23.73], [7.859, 2.02, 18.08], [8.427, 10.156, 18.642], [10.168, 4.964, 22.624], [3.167, 6.331, 24.1], [1.421, 6.374, 22.142], [10.165, 8.775, 24.155], [3.166, 10.212, 22.63], [10.277, 9.038, 18.471], [6.666, 6.334, 24.099], [6.667, 8.776, 24.156], [8.417, 1.132, 22.147], [1.292, 1.216, 19.938], [1.418, 3.845, 22.338], [10.02, 7.564, 19.837], [3.168, 3.525, 24.155], [3.167, 4.963, 22.625], [8.416, 7.63, 23.726], [4.918, 2.38, 23.729], [3.169, 1.083, 24.099], [8.35, 1.188, 20.008], [1.412, 1.125, 22.15], [6.999, 7.594, 19.758], [6.636, 5.115, 20.532], [6.667, 10.218, 22.632], [10.324, 3.859, 18.469], [1.271, 7.958, 17.366], [2.654, 9.886, 16.227], [8.417, 2.379, 23.733], [4.64, 8.072, 19.05], [8.975, 8.095, 17.354], [6.671, 1.085, 24.107], [0.816, -0.046, 14.226], [6.7, 2.416, 20.279], [1.374, 6.458, 20.074], [2.434, 1.961, 15.76], [8.893, 7.466, 15.715], [9.718, 3.462, 16.666], [3.471, 8.759, 15.134], [7.457, 3.567, 15.114], [5.038, 6.389, 16.785], [1.033, 5.51, 18.247], [10.136, 0.375, 16.696], [4.503, 3.333, 14.748], [1.939, 6.357, 16.831], [8.435, 0.644, 17.067], [7.02, 10.209, 16.503], [2.358, 8.26, 13.884], [5.106, 9.144, 14.81], [8.386, 4.739, 18.667], [1.244, 5.93, 15.506], [3.566, 7.473, 16.501], [3.301, 2.22, 14.074], [10.057, 4.199, 14.297], [0.742, 8.827, 13.71], [1.262, 0.52, 15.884], [5.594, 3.269, 16.908]]}, "run_times": ["melt and quench of 2 cells with the learned potential PET-MAD, 64 runs (166 atoms): 2,394 to 5,449 s each on 4 vCPUs (AMD EPYC, Intel Xeon).", "r²SCAN relaxation, 128 runs (166 atoms): 111 to 646 s each on 16 vCPUs (AMD EPYC, Intel Xeon).", "HSE06 single point, 4 runs (166 atoms): 408 to 1,117 s each on 16 vCPUs (AMD EPYC, Intel Xeon)."]}